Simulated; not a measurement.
{"formula": "NbTe4", "space_group": "P4/mcc", "property": "band gap", "method": {"name": "HSE06, without phonons or spin–orbit coupling, but for the values that name the coupling", "program": "dft", "known_error": "In our tests HSE06 closed several narrow gaps, of up to 0.3 eV, and an optical one of 0.75 eV. A zero can also be false where the real crystal has a lower symmetry."}, "notes": ["The calculation keeps the crystal's symmetry, so it could miss a gap that needs orbitals or charges to order, or atoms to pair.", "The remaining notes are on the crystal's structure and ground state.", "A real form can lie above another if it is made at high pressure or temperature. DFT can also misrank two forms, as r²SCAN puts rutile above anatase, and hcp Co above bcc."], "structure": {"cell": {"a": 6.538, "c": 6.884}, "sites": [["Nb", "2a", 0, 0, 0.25], ["Te", "8m", 0.1425, 0.3258, 0]], "relaxed_in": "r²SCAN+rVV10", "starting_structure": "a calculated one from the Materials Project"}, "values": {"band_gap_eV": 0.0, "band_gap_with_spin_orbit_eV": 0.0}, "measured": ["Measured: band gap 0 eV (metallic, no gap)."], "ground_state": {"method": "r²SCAN+rVV10", "program": "dft", "energy_above_hull_meV_per_atom": 18, "band_gap_eV": 0.0, "band_gap_with_spin_orbit_eV": 0.0, "magnetic_order": "none"}, "notes_on_the_results": {"notes": ["When HSE06 is made self-consistent with spin–orbit coupling, there is still no gap.", "The remaining notes are on the crystal's structure and ground state.", "The crystal lies 18 meV per atom above another structure of this formula, one from the Materials Project in space group P4/ncc."]}, "run_times": {"this_property": ["HSE06 single point with band energies (10 atoms, 54 k-points, bands at 8 k-points): 99 s on 16 vCPUs (AMD EPYC).", "HSE06 single point (10 atoms, 54 k-points): 25 s on 16 vCPUs (AMD EPYC).", "r²SCAN+SOC single point with band energies (10 atoms, 5×5×5 k-mesh, with a search for the band edges): 3.4 min on 16 vCPUs (AMD EPYC).", "HSE06+SOC single point with band energies (10 atoms, 54 k-points, bands at 2 k-points): 9.3 min on 32 vCPUs (AMD EPYC).", "r²SCAN single point, 2 runs (10 atoms): 4 s (36 k-points) and 11 s (320 k-points) on 4 vCPUs (AMD EPYC).", "r²SCAN single point with band energies (10 atoms, 150 k-points, bands at 98 k-points): 7 s on 16 vCPUs (AMD EPYC).", "Together these used 6.5 vCPU-hours."]}}